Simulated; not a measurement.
{"formula": "ScAlCO", "space_group": "P6_3mc", "property": "point defect", "of": {"defect": "Mg on Sc's site"}, "method": {"name": "HSE06 supercell at one k-point, with the atoms held where r²SCAN left them after a search in PBEsol, and corrected for its size", "program": "VASP 6.6.1, with our DFT code for the band gap and the permittivities, and pydefect 0.10.1 for the correction"}, "notes": ["Charges from +1 to −1 were calculated, in a supercell of 72 atoms whose images lie 9.7 Å apart. There, at one mean-value k-point, away from Γ, VASP relaxed eight defect structures with PBEsol, and then, with r²SCAN, the best at each charge that the defect held. A relaxation stops, often at its first step in the second functional, once it is predicted to gain under 4 meV more in the first or 8 meV in the second, and that gain is counted. One that runs out of steps may have up to 50 meV left. The size correction (after Kumagai and Oba) uses a static permittivity of 13 to 22 by axis.", "Only the nearest neighbours are listed, so longer bonds may be left out.", "The remaining notes are on the crystal's structure and ground state.", "The gap in r²SCAN is typically 20 to 30% too narrow, by our tests."], "caution": "Some of these results are doubtful; see the notes after them.", "structure": {"cell": {"a": 3.245, "c": 10.177}, "sites": [["Sc", "2b", "1/3", "2/3", 0], ["Al", "2a", 0, 0, 0.2167], ["C", "2b", "1/3", "2/3", 0.6381], ["O", "2a", 0, 0, 0.3932]], "relaxed_in": "r²SCAN", "starting_structure": "a calculated one from the Materials Project"}, "values": {"host_band_gap_eV": 2.17, "stable_charges": [0, -1], "transition_levels": [{"charges": "0/-1", "above_valence_band_eV": null, "below_conduction_band_eV": null}]}, "ground_state": {"method": "r²SCAN", "program": "our DFT code", "energy_above_hull_meV_per_atom": 0, "magnetic_order": "none"}, "notes_on_the_results": {"notes": ["VASP then ran HSE06 on three of the defect's structures and on the perfect cell, with the atoms held. Those are the states that were stable in r²SCAN or might become so, and the hybrid hasn't tested any other charge. The valence-band top is the perfect cell's highest level, moved by r²SCAN's step from its k-point to the true top, and the gap of 2.2 eV is HSE06's by our DFT code.", "A carrier is widely spread in the hybrid. In so small a cell its exchange with itself and the size correction then make its level too deep, so that isn't settled. In our tests such acceptors came out 0.15 to 0.35 eV deeper than measured.", "As the Fermi level rises through the gap, the defect's charge goes from 0 to −1. (0/−1) isn't settled, and came out 0.30 eV above the valence-band top and 1.87 eV below the conduction-band bottom. No positive state was found to be stable in the gap (though the crossing (+1/0) lies only 0.11 eV inside the valence band).", "Counting from the valence-band top, the study from r²SCAN's energies, in the same gap, has (0/−1) at 0.05 eV.", "At a charge of −1, it has 3 O at 2.13 Å and 3 C at 2.43 Å, where Sc had 3 O at 2.17 Å and 3 C at 2.34 Å. At a charge of 0, with one unpaired electron and 69% of the atoms' spin on six C, it has 3 O at 2.12 Å and 3 C at 2.44 Å, where Sc had 3 O at 2.17 Å and 3 C at 2.34 Å.", "At a charge of 0 a carrier has a wide orbital, which in so small a cell gains up to 0.16 eV too much by exchange with itself, so it may be bound that much less."], "on_the_method": {"known_error": "Only two deep acceptors' levels were checked, which were 0.06 and 0.13 eV deeper than measured."}}, "run_times": {"this_property": ["Our DFT code, r²SCAN single point (8 atoms, 147 k-points): 4 s on 4 vCPUs (Intel Xeon 6975P-C).", "Our DFT code, HSE06 single point with band energies (8 atoms, 147 k-points, bands at 2 k-points): 23 s on 16 vCPUs (AMD EPYC).", "Our DFT code, r²SCAN single point with band energies (8 atoms, 243 k-points, bands at 4 k-points): 5 s on 4 vCPUs (AMD EPYC).", "Our DFT code, r²SCAN DFPT Γ-point phonons, permittivity and Born charges with their ground state (8 atoms, 243 k-points, 576-point k-mesh for the density and further k-points of its own for the field's response): 21 s on 16 vCPUs (AMD EPYC).", "pydefect, finite-size charge corrections, 11 runs: 2 to 3 s each on 4 vCPUs (AMD EPYC), summing to 32 s.", "Its runs, timed or not, include those on the perfect crystal, and the semilocal search for the defect's structures."]}}